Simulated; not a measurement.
{"formula": "Mn3CrO6", "space_group": "P1", "property": "magnetic ordering temperature, exchange couplings and magnons", "method": {"name": "r²SCAN+U (U = 1.7 eV on Mn and 1 eV on Cr) fit to collinear orders' energies, with a classical Monte Carlo", "program": "The DFT code and UppASD 6.0.2", "known_error": "On oxides and fluorides with a U it was mostly too low, and came within a quarter of the measured ordering temperature for 7 of 9 in our first test but only 1 of 11 in a second, where it gave 0.1 to 2 times the measured one, and it was far too high for a ferromagnetic iodide."}, "notes": ["These values belong to the calculated collinear order, which may well not be the real one, and another order would have others.", "The couplings are from the energies of collinear orders, with the relaxed crystal held. 43 runs were made, in cells of up to 40 atoms. The k-meshes have 48 to 90 points.", "The Curie–Weiss temperature is much rougher than an ordering temperature, and can have the wrong sign where couplings compete.", "A coupling's neighbours are the number of such pairs that an atom of its first site has, on average.", "With a U the couplings and magnons may still be too strong. Classical spins order too low, which can hide that in the temperature.", "An element's sites are numbered as they come in the structure.", "The remaining notes are on the crystal's structure and ground state.", "In our tests on oxides, the gap in r²SCAN with a U missed measured ones by 0.5 eV on average, and was about as often too wide as too narrow.", "r²SCAN+U can choose the wrong magnetic order, or give one to a crystal that really has none.", "With a U, an order of the d orbitals can distort a crystal far more than it really does."], "caution": "Some of these results are doubtful; see the notes after them.", "values": {"neel_temperature_K": 174, "mean_field_temperature_K": 273, "curie_weiss_temperature_K": 118, "model_keeps_the_order": true, "magnon_bandwidth_meV": 72, "mean_spins_with_what_they_induce_μB": {"Mn2": 3.0, "Mn1": 4.0, "Mn3": 5.0, "Cr": 3.0}, "chief_couplings": [{"pair": "Mn3–Cr", "distance_Å": 2.86, "neighbours": 1, "spins": "parallel", "J_meV": -9.9}, {"pair": "Mn3–Cr", "distance_Å": 3.34, "neighbours": 1, "spins": "opposed", "J_meV": -3.8}, {"pair": "Mn3–Cr", "distance_Å": 3.44, "neighbours": 1, "spins": "opposed", "J_meV": -7.8}, {"pair": "Mn1–Mn3", "distance_Å": 2.88, "neighbours": 1, "spins": "opposed", "J_meV": -19.6}, {"pair": "Mn1–Mn3", "distance_Å": 3.04, "neighbours": 1, "spins": "parallel", "J_meV": 10.6}, {"pair": "Mn2–Cr", "distance_Å": 2.94, "neighbours": 1, "spins": "opposed", "J_meV": 11.8}, {"pair": "Mn2–Cr", "distance_Å": 2.95, "neighbours": 1, "spins": "parallel", "J_meV": 7.9}, {"pair": "Mn2–Mn1", "distance_Å": 3.41, "neighbours": 1, "spins": "opposed", "J_meV": 4.3}, {"pair": "Mn2–Mn1", "distance_Å": 3.44, "neighbours": 1, "spins": "parallel", "J_meV": 7.8}, {"pair": "Mn2–Mn1", "distance_Å": 3.51, "neighbours": 1, "spins": "opposed", "J_meV": -10.6}, {"pair": "Mn2–Mn3", "distance_Å": 3.52, "neighbours": 1, "spins": "parallel", "J_meV": 12.8}, {"pair": "Mn2–Mn3", "distance_Å": 3.53, "neighbours": 1, "spins": "parallel", "J_meV": 6.6}, {"pair": "Mn2–Mn3", "distance_Å": 3.64, "neighbours": 1, "spins": "opposed", "J_meV": 7.1}, {"pair": "Mn2–Mn3", "distance_Å": 3.77, "neighbours": 1, "spins": "parallel", "J_meV": 5.9}, {"pair": "Mn2–Mn3", "distance_Å": 3.79, "neighbours": 1, "spins": "parallel", "J_meV": 15.0}, {"pair": "Mn2–Mn3", "distance_Å": 4.1, "neighbours": 1, "spins": "opposed", "J_meV": 2.8}, {"pair": "Mn1–Cr", "distance_Å": 3.56, "neighbours": 1, "spins": "parallel", "J_meV": 15.2}, {"pair": "Mn1–Cr", "distance_Å": 3.56, "neighbours": 1, "spins": "parallel", "J_meV": 10.4}, {"pair": "Mn1–Cr", "distance_Å": 3.73, "neighbours": 1, "spins": "parallel", "J_meV": 15.2}, {"pair": "Mn1–Cr", "distance_Å": 3.73, "neighbours": 1, "spins": "opposed", "J_meV": -9.7}, {"pair": "Mn1–Cr", "distance_Å": 3.75, "neighbours": 1, "spins": "parallel", "J_meV": 6.6}]}, "structure": {"cell": {"a": 4.977, "b": 5.053, "c": 5.327, "alpha": 63.58, "beta": 89.66, "gamma": 61.57}, "sites": [["Mn", "1a", 0, 0, 0], ["Mn", "1a", 0.2049, 0.5889, 0.5994], ["Mn", "1a", 0.7323, 0.5334, 0.1551], ["Cr", "1a", 0.5159, 0.9695, 0.5362], ["O", "1a", 0.1419, 0.0397, 0.3267], ["O", "1a", 0.2725, 0.13, 0.7913], ["O", "1a", 0.4164, 0.4443, 0.3462], ["O", "1a", 0.5739, 0.5014, 0.8046], ["O", "1a", 0.8113, 0.7924, 0.3195], ["O", "1a", 0.9191, 0.7816, 0.8096]], "relaxed_in": "r²SCAN+U (U = 1.7 eV on Mn and 1 eV on Cr)", "starting_structure": "a calculated one from the Alexandria database"}, "ground_state": {"method": "r²SCAN+U", "program": "dft", "energy_above_hull_meV_per_atom": 72, "magnetic_order": "antiferromagnetic", "kind_of_order_is_decided_in_this_method": false}, "notes_on_the_results": {"notes": ["They are fitted to E = −Σ J e·e over pairs of unit vectors, so a positive J favours parallel spins. There are 26 couplings, out to 4.1 Å, which take in those of longer bonds. Of the couplings, 5 are too small to tell from none, and taken as none. The fit has no separate term for one bond within that reach, at 3.89 Å, so its coupling is either missing or taken in by others. The fit misses the energies by 1.8 meV per spin, where those energies span 63 meV per spin. So large a misfit could hide weak couplings that matter, so the results are rough.", "All of one atom's couplings add up to: Mn2 +40.6, Mn1 +101, Mn3 +62.2, Cr +54.9 meV. In such a sum each counts as positive where it favours this order. In the model, parallel spins lie 13 meV per spin above this order, with the structure held.", "This order isn't quite stable in the model, but cooling it in UppASD finds nothing that is lower by a thousandth of its energy.", "The magnons are from linear spin-wave theory without anisotropy, and a softer mode lies below the long waves, so no speed is given for them.", "With the same couplings, quantum spins that all had one S would have mean-field and Curie–Weiss temperatures (S + 1)/S times as large as these classical ones. But the model's moments differ in size, and if the real spins do too, no such factor holds.", "The remaining notes are on the crystal's structure and ground state.", "The crystal's relaxation began in space group R3 with 10 atoms in the primitive cell, and didn't keep that symmetry.", "The crystal lies 72 meV per atom above another structure of this formula, one from our own calculations in space group Ia-3.", "Against the structure on which the magnetic orders were first compared, the lowest one's relaxation strains the crystal by up to 4.1% and shifts atoms by up to 0.19 Å."]}, "run_times": {"this_property": ["r²SCAN+U single point, 43 runs (spin-polarised): from 12 s (20 atoms, 90 k-points) to 2.0 min (40 atoms, 54 k-points) on 16 vCPUs, summing to 28 min.", "UppASD, classical Heisenberg Monte Carlo temperature scan with the model's ground state and spin waves (8 spins and 42 couplings per cell, supercells of some thousands of spins): 25 s on 16 vCPUs (Intel Xeon).", "Together these used 7.5 vCPU-hours."]}}